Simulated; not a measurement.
{"formula": "RbCuZrSe3", "space_group": "Cmcm", "property": "the gap in a hybrid whose share of exact exchange follows the crystal's screening", "method": {"name": "a dielectric-dependent hybrid, starting from the crystal as relaxed in r²SCAN+rVV10", "program": "dft", "run_in": "DD-r²SCANH with spin–orbit coupling", "in_general": "DD-r²SCANH is r²SCAN with a share 1/ε∞ of exact exchange at every range. Elements beyond Ni bring spin–orbit coupling, except beside some lanthanides. Zero-point motion, narrowing wide gaps by up to 1 eV, is omitted. Allowing for both, over 39 solids (Riemelmoser et al., 2026, Nat. Commun. 17, 8323) its mean error was 0.1 eV for gaps under 4.5 eV and 0.4 above. HSE06 rivals it only below 2 eV. The DFT code gives the permittivity and the levels, and our own scripts find the band edges among them.", "caveats": ["This hybrid has no fitted number, but its authors chose r²SCAN as its base by agreement with measured band gaps, and this crystal may have been among those compared."]}, "caution": "Some of these results are doubtful; see the notes after them.", "structure": {"cell": {"a": 3.891, "b": 15.067, "c": 10.187}, "sites": [["Rb", "4c", 0, 0.2543, 0.25], ["Cu", "4c", 0, 0.5346, 0.25], ["Zr", "4a", 0, 0, 0], ["Se", "4c", 0, 0.9374, 0.25], ["Se", "8f", 0, 0.3791, 0.5518]], "relaxed_in": "r²SCAN+rVV10", "starting_structure": "a calculated one from the Alexandria database"}, "values": {"band_gap_by_DD-r²SCANH_in_eV": 1.06, "excess_of_the_least_direct_gap_over_the_band_gap_by_DD-r²SCANH_in_eV": 0, "electronic_permittivity_by_r²SCAN": 8.7}, "notes_on_the_results": {"notes": ["The DFT code calculated the crystal as relaxed in r²SCAN+rVV10, with no atom moved, in the dielectric-dependent hybrid DD-r²SCANH, which here is r²SCAN with 11.5% exact exchange at every range.", "That share is the inverse of the electronic permittivity, which by perturbation theory in r²SCAN is 8.70, the mean of the principal values 4.86, 10.13 and 11.11. One share is a rough description of screening that differs so much by direction.", "Band gap in DD-r²SCANH, with spin–orbit coupling: 1.06 eV, direct, at Γ. Without the coupling the band gap is 1.10 eV. The change that the coupling makes was found on a coarser k-mesh."]}, "run_times": {"this_calculation": ["r²SCAN DFPT permittivity and Born charges with their ground state (12 atoms, 144 k-points, further k-points of its own for the field's response): 97 s on 16 vCPUs (AMD EPYC).", "r²SCAN-based global hybrid single point, 2 runs (12 atoms): 33 s (20 k-points) and 2.3 min (81 k-points) on 16 vCPUs (AMD EPYC).", "r²SCAN-based global hybrid single point with band energies, 2 runs (12 atoms): 59 s (20 k-points, bands at 4 k-points) and 3.4 min (81 k-points, bands at 5 k-points) on 16 vCPUs (AMD EPYC).", "r²SCAN+SOC single point with band energies (12 atoms, 40 k-points, with a search for the band edges over many further k-points): 24 s on 16 vCPUs (AMD EPYC).", "r²SCAN-based global hybrid+SOC single point (12 atoms, 20 k-points): 3.5 min on 16 vCPUs (AMD EPYC).", "Together these used 3.4 vCPU-hours."]}}